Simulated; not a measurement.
{"formula": "La2Pt15Au2", "space_group": "R-3m", "property": "Bader charges", "method": {"name": "r²SCAN, with Bader's analysis of the density", "program": "our DFT code", "known_error": "In our tests on over 100 crystals, our DFT code's and VASP's mean charges of an element differed by 0.01 e in the median, and by about 0.3 e at most, in perchlorates, where our DFT code's match a calculation with all the electrons."}, "notes": ["Sites are numbered by element in the order of the structure's list, and are given only where an element's atoms differ by 0.05 e or more.", "A Bader charge is not an oxidation state: in a salt it's usually smaller, and in an alloy it also counts how the atoms share the space.", "Our own script averages the atoms' charges, and gives any maximum of the density on a bond between two like atoms of a non-metal or metalloid to those atoms.", "Electrons between the atoms, as in an electride, count as an atom's unless the density has a maximum there.", "The values leave out spin–orbit coupling."], "structure": {"cell": {"a": 9.354, "c": 13.302}, "sites": [["La", "6c", 0, 0, 0.3431], ["Pt", "9d", 0.5, 0, 0.5], ["Pt", "18f", 0.3129, 0, 0], ["Pt", "18h", 0.1643, 0.8357, 0.4915], ["Au", "6c", 0, 0, 0.1035]], "relaxed_in": "r²SCAN", "starting_structure": "a calculated one from the Alexandria database"}, "values": {"mean_charges_e": {"La": 1.82, "Pt": -0.24, "Au": -0.02}, "charges_of_unlike_sites_e": {"Pt1": -0.17, "Pt2": -0.25, "Pt3": -0.27}, "mean_basin_volumes_Å3": {"La": 19.6, "Pt": 17.4, "Au": 18.0}}, "ground_state": {"method": "r²SCAN", "program": "our DFT code", "energy_above_hull_meV_per_atom": 35, "magnetic_order": "none"}, "run_times": {"this_property": ["Our DFT code, r²SCAN single point with Bader charges (19 atoms, 7×7×7 k-mesh): 28 s on 16 vCPUs (Intel Xeon)."]}}